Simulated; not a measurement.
{"material": "amorphous Ta₀.₆Ga₀.₄O₂.₁ on Si", "family": "amorphous insulators on silicon, germanium and other cubic channels", "design": {"channel": "Si", "host": "Ta", "guest": "Ga", "share": 0.4, "nitrogen": 0}, "what": "one cell of amorphous Ta₀.₆Ga₀.₄O₂.₁", "formula": "Ga14Ta20O71", "method": "Quenched from the melt with the learned potential PET-MAD, which also gave the vibrations, and relaxed with its cell in r²SCAN (our DFT code). The gap with vibrations is from one snapshot, so its difference from the gap at rest is noisy. A gap is at Γ. It passes over one filled level for every 20 anions, and up to as many empty ones that are spread over fewer than ten atoms. The optical permittivity is from r²SCAN in VASP.", "check_against_measurements": {"summary": "This method failed its check, against internal photoemission from one group on 12 channels and photoemission from seven groups on silicon. Between channels, a change in the insulator's conduction edge over the channel's valence edge was 0.68 eV off (root mean square), where 0.5 was allowed and predicting no change gives 0.70. A change of insulator was 0.69 eV off for electrons, against 0.64, and 0.87 for holes, against 0.92. Without silica, both were about twice as far off as predicting no change. Against internal photoemission, the conduction edges of insulators other than silica lay 0.5 eV too low on silicon, on average, and 0.5 eV too high on germanium. Barriers for holes were 0.7 eV too high on average, and Al₂O₃'s and HfO₂'s on silicon 0.9 to 2.3 eV too high. Nine of the alloy channels weren't compared, SiGe among them. The channel's gap, which the barrier for electrons subtracts, is unchecked, as are the density, the permittivity and the bonds.", "properties": {}}, "caveats": ["By our own rule, a cell is partly crystallised if its cations' strongest Bragg peak is over half a perfect crystal's. Glassy ones have 0.15 to 0.4 of it, and some lie between.", "The hybrid's gaps of these glasses can miss those of real films by about 2 eV either way. Silica's is 9.9 eV against a measured 8.9 (Afanas'ev and Stesmans, 2000)."], "quench_ps": 14.4, "partly_crystallised": false, "density_g_cm3": 6.351, "optical_permittivity_zz": 3.713, "gap_ev": {"r2scan": 4.048, "hse06": 5.149, "dielectric_dependent_pbe0": 6.099, "dielectric_dependent_pbe0_with_vibrations": 5.861}, "cations": {"Ga": {"anions_around": 4.643, "median_bond_angstrom": 1.9}, "Ta": {"anions_around": 5.55, "median_bond_angstrom": 1.948}}, "largest_force_left_ev_angstrom": 0.029, "structure_from_learned_potential": {"lattice_angstrom": [[11.473, 0.0, 0.0], [0.0, 11.473, 0.0], [0.0, 0.0, 11.473]], "sites_fractional": [["O", 0.508, 0.2024, 0.5546], ["Ga", 0.0703, 0.2057, 0.3326], ["Ta", 0.8849, 0.5281, 0.9615], ["O", 0.0061, 0.1891, 0.5871], ["Ga", 0.3703, 0.916, 0.3753], ["Ga", 0.9738, 0.4556, 0.3515], ["O", 0.7414, 0.6452, 0.901], ["O", 0.6713, 0.1665, 0.8514], ["O", 0.5735, 0.2194, 0.0408], ["O", 0.4471, 0.1529, 0.7897], ["O", 0.3827, 0.9171, 0.7312], ["O", 0.7843, 0.4202, 0.8919], ["O", 0.9469, 0.0956, 0.2671], ["Ta", 0.64, 0.7791, 0.9882], ["O", 0.8552, 0.2734, 0.7198], ["Ta", 0.0993, 0.0724, 0.9202], ["Ga", 0.8753, 0.7176, 0.4344], ["Ta", 0.1246, 0.0808, 0.5941], ["Ga", 0.2712, 0.0798, 0.1651], ["Ga", 0.6364, 0.8306, 0.3466], ["O", 0.768, 0.7543, 0.3046], ["O", 0.6422, 0.7032, 0.1229], ["O", 0.9232, 0.881, 0.4133], ["O", 0.8237, 0.5362, 0.109], ["O", 0.5006, 0.8865, 0.2766], ["Ga", 0.4538, 0.779, 0.7608], ["Ta", 0.3852, 0.4725, 0.9959], ["O", 0.4333, 0.1092, 0.1737], ["O", 0.7164, 0.9946, 0.2084], ["O", 0.5472, 0.7295, 0.4353], ["O", 0.1113, 0.229, 0.968], ["O", 0.1635, 0.4686, 0.6358], ["O", 0.1349, 0.0814, 0.7654], ["O", 0.9725, 0.6805, 0.9955], ["O", 0.922, 0.4395, 0.5616], ["Ta", 0.4279, 0.0544, 0.658], ["O", 0.9421, 0.2969, 0.393], ["Ta", 0.0485, 0.9247, 0.324], ["Ta", 0.4662, 0.4907, 0.2649], ["O", 0.7039, 0.3382, 0.5478], ["O", 0.1058, 0.915, 0.6026], ["O", 0.2203, 0.0313, 0.0218], ["O", 0.0441, 0.9085, 0.9175], ["Ta", 0.5248, 0.2631, 0.8913], ["Ta", 0.1612, 0.7732, 0.5422], ["O", 0.111, 0.508, 0.4155], ["O", 0.7933, 0.8613, 0.9892], ["O", 0.2381, 0.4414, 0.078], ["O", 0.5906, 0.1214, 0.3243], ["Ta", 0.1128, 0.3449, 0.086], ["O", 0.7238, 0.2523, 0.2114], ["O", 0.5126, 0.7253, 0.8951], ["O", 0.5676, 0.3648, 0.7451], ["O", 0.0149, 0.4333, 0.9835], ["O", 0.2817, 0.1191, 0.5975], ["Ta", 0.5492, 0.2409, 0.2108], ["O", 0.8185, 0.8263, 0.7423], ["Ga", 0.6002, 0.0808, 0.4795], ["Ta", 0.7836, 0.121, 0.2886], ["O", 0.4195, 0.576, 0.1259], ["O", 0.0257, 0.386, 0.2151], ["O", 0.8196, 0.033, 0.6812], ["Ta", 0.7225, 0.9, 0.6288], ["O", 0.6167, 0.5372, 0.2781], ["O", 0.12, 0.7888, 0.3716], ["O", 0.9387, 0.5815, 0.775], ["O", 0.513, 0.338, 0.3425], ["O", 0.2491, 0.9657, 0.2764], ["O", 0.6855, 0.5731, 0.697], ["O", 0.4415, 0.6463, 0.6654], ["Ga", 0.5516, 0.988, 0.1635], ["Ta", 0.8634, 0.2895, 0.5498], ["Ta", 0.8188, 0.1414, 0.802], ["O", 0.0046, 0.8819, 0.168], ["O", 0.1015, 0.0608, 0.4205], ["O", 0.3743, 0.3101, 0.9383], ["O", 0.7729, 0.1483, 0.4545], ["O", 0.5933, 0.8039, 0.6763], ["O", 0.6881, 0.9347, 0.463], ["O", 0.5586, 0.5078, 0.5057], ["O", 0.0045, 0.682, 0.5445], ["O", 0.3707, 0.4181, 0.5988], ["O", 0.5999, 0.0234, 0.6504], ["Ta", 0.9482, 0.8339, 0.0209], ["Ga", 0.8089, 0.6707, 0.7455], ["Ga", 0.3061, 0.5459, 0.7003], ["Ta", 0.5425, 0.3588, 0.5829], ["O", 0.1672, 0.2055, 0.1964], ["O", 0.4492, 0.0012, 0.489], ["O", 0.3063, 0.8147, 0.4825], ["O", 0.3416, 0.5026, 0.3748], ["O", 0.4483, 0.3678, 0.1476], ["O", 0.3272, 0.5384, 0.8592], ["Ga", 0.0182, 0.5454, 0.6385], ["Ga", 0.7492, 0.6112, 0.229], ["O", 0.19, 0.281, 0.4276], ["O", 0.563, 0.9203, 0.0233], ["Ga", 0.6565, 0.4985, 0.8373], ["O", 0.871, 0.5739, 0.3483], ["Ta", 0.5867, 0.6542, 0.5698], ["Ta", 0.2342, 0.425, 0.478], ["O", 0.755, 0.7291, 0.55], ["O", 0.5478, 0.4443, 0.9427], ["O", 0.9268, 0.1033, 0.9191], ["O", 0.215, 0.6808, 0.6637]]}, "structure_after_r2scan": {"lattice_angstrom": [[11.331, 0.03, -0.233], [0.03, 12.024, -0.211], [-0.233, -0.211, 11.006]], "sites_fractional": [["O", 0.5532, 0.1764, 0.5709], ["Ga", 0.063, 0.2259, 0.3095], ["Ta", 0.9022, 0.5351, 0.9507], ["O", 0.0268, 0.2224, 0.5847], ["Ga", 0.3756, 0.9119, 0.3764], ["Ga", 0.9716, 0.46, 0.3406], ["O", 0.7454, 0.6292, 0.8975], ["O", 0.6627, 0.1796, 0.8542], ["O", 0.5518, 0.2279, 0.0356], ["O", 0.4349, 0.1759, 0.7807], ["O", 0.3616, 0.9457, 0.7293], ["O", 0.8046, 0.4254, 0.8718], ["O", 0.943, 0.1425, 0.2247], ["Ta", 0.6407, 0.7749, 0.971], ["O", 0.8465, 0.2361, 0.7079], ["Ta", 0.0841, 0.0711, 0.9128], ["Ga", 0.8793, 0.7267, 0.4379], ["Ta", 0.1244, 0.1019, 0.5793], ["Ga", 0.2662, 0.0761, 0.1656], ["Ga", 0.6174, 0.8012, 0.358], ["O", 0.7565, 0.7463, 0.3114], ["O", 0.6406, 0.6878, 0.1031], ["O", 0.9339, 0.8706, 0.4062], ["O", 0.8469, 0.5417, 0.1059], ["O", 0.5019, 0.8801, 0.2754], ["Ga", 0.4177, 0.8049, 0.7476], ["Ta", 0.3975, 0.4845, 0.0236], ["O", 0.4277, 0.0992, 0.1611], ["O", 0.7329, 0.0089, 0.1893], ["O", 0.5403, 0.6789, 0.4123], ["O", 0.1186, 0.2243, 0.9502], ["O", 0.1847, 0.5018, 0.6582], ["O", 0.1125, 0.0658, 0.7483], ["O", 0.993, 0.6827, 0.9948], ["O", 0.9177, 0.4421, 0.5994], ["Ta", 0.4282, 0.0644, 0.6549], ["O", 0.9249, 0.3139, 0.3874], ["Ta", 0.0685, 0.919, 0.3378], ["Ta", 0.4918, 0.4855, 0.303], ["O", 0.708, 0.3383, 0.5264], ["O", 0.1291, 0.9308, 0.5554], ["O", 0.2026, 0.0218, 0.0198], ["O", 0.018, 0.9152, 0.9043], ["Ta", 0.5169, 0.2839, 0.8806], ["Ta", 0.1834, 0.7864, 0.546], ["O", 0.089, 0.4976, 0.4552], ["O", 0.8027, 0.8392, 0.0202], ["O", 0.2482, 0.437, 0.0916], ["O", 0.5871, 0.1063, 0.3092], ["Ta", 0.1255, 0.341, 0.0738], ["O", 0.7018, 0.2587, 0.2157], ["O", 0.5008, 0.7411, 0.8706], ["O", 0.5759, 0.369, 0.7337], ["O", 0.0316, 0.4365, 0.974], ["O", 0.2812, 0.1346, 0.5865], ["Ta", 0.5336, 0.2337, 0.2068], ["O", 0.7261, 0.8097, 0.7978], ["Ga", 0.6194, 0.0683, 0.4656], ["Ta", 0.7888, 0.1346, 0.273], ["O", 0.4303, 0.5745, 0.1682], ["O", 0.0371, 0.3751, 0.2136], ["O", 0.8139, 0.9984, 0.697], ["Ta", 0.696, 0.8881, 0.6519], ["O", 0.6461, 0.5084, 0.2701], ["O", 0.142, 0.7829, 0.3707], ["O", 0.9439, 0.6037, 0.7686], ["O", 0.5075, 0.3179, 0.3659], ["O", 0.2491, 0.97, 0.2868], ["O", 0.6744, 0.5752, 0.6819], ["O", 0.4198, 0.5884, 0.656], ["Ga", 0.5631, 0.9856, 0.1714], ["Ta", 0.8678, 0.3045, 0.5511], ["Ta", 0.8022, 0.1268, 0.8037], ["O", 0.0254, 0.8953, 0.1727], ["O", 0.0777, 0.0772, 0.4043], ["O", 0.371, 0.3387, 0.9298], ["O", 0.7816, 0.1304, 0.4468], ["O", 0.5436, 0.7858, 0.6365], ["O", 0.669, 0.9161, 0.4756], ["O", 0.5447, 0.4863, 0.4877], ["O", 0.0382, 0.6973, 0.5584], ["O", 0.3735, 0.3584, 0.5802], ["O", 0.5842, 0.9959, 0.6965], ["Ta", 0.9614, 0.8297, 0.0245], ["Ga", 0.801, 0.6736, 0.7382], ["Ga", 0.2886, 0.5882, 0.7496], ["Ta", 0.5397, 0.3349, 0.5581], ["O", 0.1797, 0.2074, 0.1859], ["O", 0.4517, 0.0102, 0.4858], ["O", 0.3351, 0.8074, 0.4869], ["O", 0.3291, 0.4938, 0.3818], ["O", 0.4567, 0.3752, 0.1675], ["O", 0.3233, 0.5728, 0.9076], ["Ga", 0.0276, 0.5547, 0.6259], ["Ga", 0.7493, 0.6117, 0.2158], ["O", 0.1821, 0.2913, 0.4161], ["O", 0.5721, 0.9085, 0.0272], ["Ga", 0.6638, 0.4918, 0.8303], ["O", 0.8832, 0.5858, 0.3505], ["Ta", 0.5493, 0.6296, 0.5767], ["Ta", 0.2389, 0.4205, 0.4885], ["O", 0.7887, 0.7466, 0.5817], ["O", 0.5533, 0.4544, 0.9458], ["O", 0.9163, 0.112, 0.9298], ["O", 0.2626, 0.738, 0.705]]}, "run_times": ["r²SCAN and HSE06 on the channel's crystal in our DFT code (8 atoms): 26 s on 16 vCPUs (Intel Xeon).", "melt, quench and vibrations of the glass with PET-MAD, 6 runs (105 atoms): 2,636 to 2,889 s each on 4 vCPUs (AMD EPYC).", "r²SCAN relaxation of the glass in our DFT code, 6 runs (105 atoms): 192 to 932 s each on 16 vCPUs (AMD EPYC, Intel Xeon).", "levels of the glass in our DFT code, once with HSE06 and twice with dielectric-dependent PBE0, 6 runs (105 atoms): 303 to 545 s each on 16 vCPUs (AMD EPYC, Intel Xeon).", "melt and quench of the insulator on the channel with PET-MAD, 10 runs (222 atoms): 634 to 1,440 s each on 16 vCPUs (AMD EPYC, Intel Xeon).", "r²SCAN relaxation of the stack in our DFT code, 10 runs (222 atoms): 136 to 588 s each on 16 vCPUs (AMD EPYC, Intel Xeon)."]}